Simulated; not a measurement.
{"formula": "Ba3YRu2O9", "space_group": "P6_3/mmc", "property": "band gap", "method": {"name": "HSE06, without phonons or spin–orbit coupling", "program": "dft", "known_error": "In our one test on a magnet of a 4d or 5d metal HSE06's gap was about 2 eV wider than the measured one, and in 44 magnetic insulators of 3d metals it missed by 0.7 eV on average."}, "notes": ["The remaining notes are on the crystal's structure and ground state.", "r²SCAN can choose the wrong magnetic order, or give one to a crystal that really has none."], "caution": "The crystal's structure or ground state is in some doubt; see the notes after the results.", "structure": {"cell": {"a": 5.911, "c": 14.463}, "sites": [["Ba", "2b", 0, 0, 0.25], ["Ba", "4f", "1/3", "2/3", 0.0982], ["Y", "2a", 0, 0, 0], ["Ru", "4f", "1/3", "2/3", 0.6617], ["O", "6h", 0.5111, 0.0222, 0.25], ["O", "12k", 0.1757, 0.3514, 0.5886]], "relaxed_in": "r²SCAN", "starting_structure": "a calculated one from the Materials Project"}, "values": {"band_gap_eV": 1.61, "gap_type": "indirect", "valence_top_at": "K", "conduction_bottom_at": "A", "least_direct_gap_eV": 1.72, "least_direct_gap_at": "M"}, "ground_state": {"method": "r²SCAN", "program": "dft", "energy_above_hull_meV_per_atom": 0, "band_gap_eV": 0.7, "magnetic_order": "antiferromagnetic"}, "notes_on_the_results": {"notes": ["The remaining notes are on the crystal's structure and ground state.", "The ground state leaves out spin–orbit coupling, which is strong on Ru, and can change or remove the moments, and with them the order and any gap."]}, "run_times": {"this_property": ["HSE06 single point with band energies (30 atoms, 32 k-points, bands at 2 k-points, spin-polarised): 3.0 min on 16 vCPUs (AMD EPYC)."]}}